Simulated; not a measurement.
{"material": "amorphous Ga₀.₈Zr₀.₂O₁.₆ on GaN", "family": "amorphous insulators on GaN and silicon carbide", "design": {"channel": "GaN", "host": "Ga", "guest": "Zr", "share": 0.2, "nitrogen": 0}, "what": "one periodic stack of amorphous Ga₀.₈Zr₀.₂O₁.₆ and GaN(0001), with two interfaces", "formula": "Ga156Zr9H18N120O81", "method": "Quenched from the melt with the learned potential PET-MAD, and partly relaxed in r²SCAN with the channel's inner planes held. The barriers use this stack's line-up, HSE06 edges for the channel, and dielectric-dependent PBE0 edges for the vibrating glass. The channel is two mirrored halves, whose backs are capped with hydrogen and face each other across a gap.", "check_against_measurements": {"summary": "Barriers for holes were compared with 18 photoemission values from three groups, mostly of simple oxides on GaN. A change of insulator within one group's values was 0.63 eV off, against 1.03 eV for predicting no change, but among the metal oxides alone it was hardly better than predicting no change. Barriers for electrons failed the same check (1.6 eV off, no better than no change), and oxynitrides, the interface's own dipole and the other properties are unchecked.", "properties": {"barrier for holes": {"bar": "missed, with an error in a change of 0.63 eV, where 0.5 was allowed and predicting no change gives 1.03", "least_change_taken_as_resolved": "0.65 eV"}}, "failed": {"barrier for electrons": "an error in a change of 1.63 eV, against a bar of 0.50 and 1.60 for predicting no change"}}, "known_limit": "Against 12 measured cases on GaN and SiC, ten of this method's conduction edges were within about 0.8 eV, as often high as low. MgO's was about 3 eV too low, and that of an oxide of Al and Ti 1.5 eV too high. So a change in the barrier for electrons between insulators was no better than predicting none.", "caveats": ["By our own rule, a cell is partly crystallised if its cations' strongest Bragg peak is over half a perfect crystal's. Glassy ones have 0.15 to 0.4 of it, and some lie between.", "The hybrid's gaps of these glasses can miss those of real films by about 2 eV either way. Silica's is 9.9 eV against a measured 8.9 (Afanas'ev and Stesmans, 2000), and MgO's barriers on GaN are 2.3 eV for holes and 0.1 for electrons, against a measured 1.2 and 2.8 (Supardan and colleagues, 2019)."], "against_photoemission": "This very pair wasn't compared. In the check's Ga₂O₃ on GaN, the insulator's conduction edge over the channel's valence edge is 0.38 eV below one group's measured value, and the barrier for holes is within 0.1 eV of one group's measured value. This design may miss by another amount.", "quench_ps": 13.8, "partly_crystallised": false, "strongest_bragg_peak_of_the_cations": 0.221, "barriers_ev": {"electrons": 0.399, "holes": 1.571}, "r2scan_gap_at_one_k_point_ev": 2.296, "largest_force_left_ev_angstrom": 0.058, "structure_from_learned_potential": {"lattice_angstrom": [[9.567, 5.524, 0.0], [-9.567, 5.524, 0.0], [0.0, 0.0, 46.3]], "sites_fractional": [["Ga", 0.0036, 0.5021, 0.6053], ["Ga", 0.1744, 0.8407, 0.6081], ["Ga", 0.0013, 0.002, 0.605], ["Ga", 0.163, 0.3264, 0.6061], ["Ga", 0.3405, 0.665, 0.6071], ["Ga", 0.34, 0.1699, 0.6076], ["Ga", 0.5062, 0.5017, 0.6083], ["Ga", 0.6688, 0.8359, 0.6048], ["Ga", 0.4987, 0.9978, 0.6049], ["Ga", 0.6704, 0.3372, 0.6053], ["Ga", 0.8379, 0.6689, 0.6066], ["Ga", 0.8347, 0.1694, 0.6041], ["N", 0.1734, 0.6714, 0.5942], ["N", 0.3354, 0.0028, 0.5918], ["N", 0.1712, 0.1657, 0.5925], ["N", 0.3348, 0.4945, 0.5931], ["N", 0.4994, 0.8316, 0.5912], ["N", 0.504, 0.337, 0.5926], ["N", 0.671, 0.6688, 0.5925], ["N", 0.8354, 0.0031, 0.5915], ["N", 0.6663, 0.1672, 0.5921], ["N", 0.8387, 0.5042, 0.5916], ["N", 0.0049, 0.8355, 0.5928], ["N", 0.0018, 0.3345, 0.591], ["Ga", 0.1682, 0.6681, 0.5509], ["Ga", 0.333, 0.0003, 0.5501], ["Ga", 0.1679, 0.1668, 0.5502], ["Ga", 0.3339, 0.4991, 0.5507], ["Ga", 0.4994, 0.8327, 0.5497], ["Ga", 0.5002, 0.3341, 0.5505], ["Ga", 0.667, 0.6663, 0.5504], ["Ga", 0.8335, 0.0002, 0.5495], ["Ga", 0.6663, 0.1668, 0.5498], ["Ga", 0.8341, 0.5009, 0.5498], ["Ga", 0.0008, 0.8332, 0.5505], ["Ga", 0.0006, 0.3337, 0.5495], ["N", 0.0, 0.5, 0.5361], ["N", 0.1667, 0.8333, 0.5361], ["N", 0.0, 0.0, 0.5361], ["N", 0.1667, 0.3333, 0.5361], ["N", 0.3333, 0.6667, 0.5361], ["N", 0.3333, 0.1667, 0.5361], ["N", 0.5, 0.5, 0.5361], ["N", 0.6667, 0.8333, 0.5361], ["N", 0.5, 0.0, 0.5361], ["N", 0.6667, 0.3333, 0.5361], ["N", 0.8333, 0.6667, 0.5361], ["N", 0.8333, 0.1667, 0.5361], ["Ga", 0.0, 0.5, 0.4938], ["Ga", 0.1667, 0.8333, 0.4938], ["Ga", 0.0, 0.0, 0.4938], ["Ga", 0.1667, 0.3333, 0.4938], ["Ga", 0.3333, 0.6667, 0.4938], ["Ga", 0.3333, 0.1667, 0.4938], ["Ga", 0.5, 0.5, 0.4938], ["Ga", 0.6667, 0.8333, 0.4938], ["Ga", 0.5, 0.0, 0.4938], ["Ga", 0.6667, 0.3333, 0.4938], ["Ga", 0.8333, 0.6667, 0.4938], ["Ga", 0.8333, 0.1667, 0.4938], ["N", 0.1667, 0.6667, 0.48], ["N", 0.3333, 1.0, 0.48], ["N", 0.1667, 0.1667, 0.48], ["N", 0.3333, 0.5, 0.48], ["N", 0.5, 0.8333, 0.48], ["N", 0.5, 0.3333, 0.48], ["N", 0.6667, 0.6667, 0.48], ["N", 0.8333, 1.0, 0.48], ["N", 0.6667, 0.1667, 0.48], ["N", 0.8333, 0.5, 0.48], ["N", 0.0, 0.8333, 0.48], ["N", 1.0, 0.3333, 0.48], ["Ga", 0.1667, 0.6667, 0.4377], ["Ga", 0.3333, 1.0, 0.4377], ["Ga", 0.1667, 0.1667, 0.4377], ["Ga", 0.3333, 0.5, 0.4377], ["Ga", 0.5, 0.8333, 0.4377], ["Ga", 0.5, 0.3333, 0.4377], ["Ga", 0.6667, 0.6667, 0.4377], ["Ga", 0.8333, 1.0, 0.4377], ["Ga", 0.6667, 0.1667, 0.4377], ["Ga", 0.8333, 0.5, 0.4377], ["Ga", 0.0, 0.8333, 0.4377], ["Ga", 1.0, 0.3333, 0.4377], ["N", 0.0, 0.5, 0.4239], ["N", 0.1667, 0.8333, 0.4239], ["N", 0.0, 0.0, 0.4239], ["N", 0.1667, 0.3333, 0.4239], ["N", 0.3333, 0.6667, 0.4239], ["N", 0.3333, 0.1667, 0.4239], ["N", 0.5, 0.5, 0.4239], ["N", 0.6667, 0.8333, 0.4239], ["N", 0.5, 0.0, 0.4239], ["N", 0.6667, 0.3333, 0.4239], ["N", 0.8333, 0.6667, 0.4239], ["N", 0.8333, 0.1667, 0.4239], ["Ga", 0.0, 0.5, 0.3816], ["Ga", 0.1667, 0.8333, 0.3816], ["Ga", 0.0, 0.0, 0.3816], ["Ga", 0.1667, 0.3333, 0.3816], ["Ga", 0.3333, 0.6667, 0.3816], ["Ga", 0.3333, 0.1667, 0.3816], ["Ga", 0.5, 0.5, 0.3816], ["Ga", 0.6667, 0.8333, 0.3816], ["Ga", 0.5, 0.0, 0.3816], ["Ga", 0.6667, 0.3333, 0.3816], ["Ga", 0.8333, 0.6667, 0.3816], ["Ga", 0.8333, 0.1667, 0.3816], ["N", 0.1667, 0.6667, 0.3678], ["N", 0.3333, 1.0, 0.3678], ["N", 0.1667, 0.1667, 0.3678], ["N", 0.3333, 0.5, 0.3678], ["N", 0.5, 0.8333, 0.3678], ["N", 0.5, 0.3333, 0.3678], ["N", 0.6667, 0.6667, 0.3678], ["N", 0.8333, 1.0, 0.3678], ["N", 0.6667, 0.1667, 0.3678], ["N", 0.8333, 0.5, 0.3678], ["N", 0.0, 0.8333, 0.3678], ["N", 1.0, 0.3333, 0.3678], ["H", 0.3333, 1.0, 0.3458], ["H", 0.1667, 0.1667, 0.3458], ["H", 0.3333, 0.5, 0.3458], ["H", 0.5, 0.8333, 0.3458], ["H", 0.6667, 0.6667, 0.3458], ["H", 0.6667, 0.1667, 0.3458], ["H", 0.8333, 0.5, 0.3458], ["H", 0.0, 0.8333, 0.3458], ["H", 1.0, 0.3333, 0.3458], ["Ga", 0.9992, 0.4948, 0.9994], ["Ga", 0.165, 0.8296, 0.0009], ["Ga", 0.9985, 0.993, 0.0007], ["Ga", 0.1628, 0.3268, 0.0009], ["Ga", 0.3332, 0.661, 0.0003], ["Ga", 0.3337, 0.1652, 0.9996], ["Ga", 0.501, 0.4981, 0.0002], ["Ga", 0.6654, 0.8322, 0.0008], ["Ga", 0.4983, 0.9955, 0.9995], ["Ga", 0.6679, 0.3315, 0.0001], ["Ga", 0.8292, 0.6621, 0.9994], ["Ga", 0.832, 0.1614, 0.9995], ["N", 0.1659, 0.6615, 0.0136], ["N", 0.3308, 0.9961, 0.0141], ["N", 0.1644, 0.1612, 0.0137], ["N", 0.332, 0.4938, 0.0139], ["N", 0.4974, 0.8288, 0.0138], ["N", 0.5027, 0.334, 0.0142], ["N", 0.666, 0.665, 0.0139], ["N", 0.8332, 0.9972, 0.0143], ["N", 0.6677, 0.1642, 0.0137], ["N", 0.8346, 0.4988, 0.0132], ["N", 0.9964, 0.8261, 0.0142], ["N", 0.9972, 0.3291, 0.0139], ["Ga", 0.1665, 0.6658, 0.0558], ["Ga", 0.3333, 0.9997, 0.0558], ["Ga", 0.1668, 0.1658, 0.0559], ["Ga", 0.3335, 0.4994, 0.056], ["Ga", 0.4996, 0.8331, 0.0559], ["Ga", 0.5005, 0.3336, 0.0559], ["Ga", 0.6668, 0.6664, 0.056], ["Ga", 0.8335, 0.0, 0.0561], ["Ga", 0.667, 0.1664, 0.0557], ["Ga", 0.8336, 0.5, 0.0557], ["Ga", 0.9994, 0.8322, 0.0561], ["Ga", 0.9993, 0.3328, 0.0559], ["N", 0.0, 0.5, 0.0699], ["N", 0.1667, 0.8333, 0.0699], ["N", 0.0, 0.0, 0.0699], ["N", 0.1667, 0.3333, 0.0699], ["N", 0.3333, 0.6667, 0.0699], ["N", 0.3333, 0.1667, 0.0699], ["N", 0.5, 0.5, 0.0699], ["N", 0.6667, 0.8333, 0.0699], ["N", 0.5, 0.0, 0.0699], ["N", 0.6667, 0.3333, 0.0699], ["N", 0.8333, 0.6667, 0.0699], ["N", 0.8333, 0.1667, 0.0699], ["Ga", 0.0, 0.5, 0.1122], ["Ga", 0.1667, 0.8333, 0.1122], ["Ga", 0.0, 0.0, 0.1122], ["Ga", 0.1667, 0.3333, 0.1122], ["Ga", 0.3333, 0.6667, 0.1122], ["Ga", 0.3333, 0.1667, 0.1122], ["Ga", 0.5, 0.5, 0.1122], ["Ga", 0.6667, 0.8333, 0.1122], ["Ga", 0.5, 0.0, 0.1122], ["Ga", 0.6667, 0.3333, 0.1122], ["Ga", 0.8333, 0.6667, 0.1122], ["Ga", 0.8333, 0.1667, 0.1122], ["N", 0.1667, 0.6667, 0.126], ["N", 0.3333, 1.0, 0.126], ["N", 0.1667, 0.1667, 0.126], ["N", 0.3333, 0.5, 0.126], ["N", 0.5, 0.8333, 0.126], ["N", 0.5, 0.3333, 0.126], ["N", 0.6667, 0.6667, 0.126], ["N", 0.8333, 1.0, 0.126], ["N", 0.6667, 0.1667, 0.126], ["N", 0.8333, 0.5, 0.126], ["N", 0.0, 0.8333, 0.126], ["N", 1.0, 0.3333, 0.126], ["Ga", 0.1667, 0.6667, 0.1683], ["Ga", 0.3333, 1.0, 0.1683], ["Ga", 0.1667, 0.1667, 0.1683], ["Ga", 0.3333, 0.5, 0.1683], ["Ga", 0.5, 0.8333, 0.1683], ["Ga", 0.5, 0.3333, 0.1683], ["Ga", 0.6667, 0.6667, 0.1683], ["Ga", 0.8333, 1.0, 0.1683], ["Ga", 0.6667, 0.1667, 0.1683], ["Ga", 0.8333, 0.5, 0.1683], ["Ga", 0.0, 0.8333, 0.1683], ["Ga", 1.0, 0.3333, 0.1683], ["N", 0.0, 0.5, 0.1821], ["N", 0.1667, 0.8333, 0.1821], ["N", 0.0, 0.0, 0.1821], ["N", 0.1667, 0.3333, 0.1821], ["N", 0.3333, 0.6667, 0.1821], ["N", 0.3333, 0.1667, 0.1821], ["N", 0.5, 0.5, 0.1821], ["N", 0.6667, 0.8333, 0.1821], ["N", 0.5, 0.0, 0.1821], ["N", 0.6667, 0.3333, 0.1821], ["N", 0.8333, 0.6667, 0.1821], ["N", 0.8333, 0.1667, 0.1821], ["Ga", 0.0, 0.5, 0.2244], ["Ga", 0.1667, 0.8333, 0.2244], ["Ga", 0.0, 0.0, 0.2244], ["Ga", 0.1667, 0.3333, 0.2244], ["Ga", 0.3333, 0.6667, 0.2244], ["Ga", 0.3333, 0.1667, 0.2244], ["Ga", 0.5, 0.5, 0.2244], ["Ga", 0.6667, 0.8333, 0.2244], ["Ga", 0.5, 0.0, 0.2244], ["Ga", 0.6667, 0.3333, 0.2244], ["Ga", 0.8333, 0.6667, 0.2244], ["Ga", 0.8333, 0.1667, 0.2244], ["N", 0.1667, 0.6667, 0.2382], ["N", 0.3333, 1.0, 0.2382], ["N", 0.1667, 0.1667, 0.2382], ["N", 0.3333, 0.5, 0.2382], ["N", 0.5, 0.8333, 0.2382], ["N", 0.5, 0.3333, 0.2382], ["N", 0.6667, 0.6667, 0.2382], ["N", 0.8333, 1.0, 0.2382], ["N", 0.6667, 0.1667, 0.2382], ["N", 0.8333, 0.5, 0.2382], ["N", 0.0, 0.8333, 0.2382], ["N", 1.0, 0.3333, 0.2382], ["H", 0.3333, 1.0, 0.2602], ["H", 0.1667, 0.1667, 0.2602], ["H", 0.3333, 0.5, 0.2602], ["H", 0.5, 0.8333, 0.2602], ["H", 0.6667, 0.6667, 0.2602], ["H", 0.6667, 0.1667, 0.2602], ["H", 0.8333, 0.5, 0.2602], ["H", 0.0, 0.8333, 0.2602], ["H", 1.0, 0.3333, 0.2602], ["O", 0.4437, 0.9597, 0.8565], ["O", 0.7918, 0.3808, 0.6954], ["Ga", 0.3544, 0.5325, 0.8847], ["O", 0.5389, 0.0706, 0.7513], ["Ga", 0.9946, 0.6055, 0.8298], ["O", 0.6722, 0.205, 0.8616], ["O", 0.1749, 0.6249, 0.6951], ["Ga", 0.3462, 0.7625, 0.7084], ["O", 0.2592, 0.7769, 0.9036], ["O", 0.8739, 0.6229, 0.705], ["Zr", 0.2206, 0.6224, 0.7789], ["O", 0.3045, 0.902, 0.7132], ["O", 0.7232, 0.9623, 0.8729], ["Ga", 0.6868, 0.7864, 0.8795], ["Zr", 0.7266, 0.5114, 0.7763], ["Ga", 0.2998, 0.7817, 0.8653], ["O", 0.0095, 0.4793, 0.645], ["O", 0.3519, 0.4358, 0.85], ["O", 0.0519, 0.1688, 0.7014], ["Ga", 0.0953, 0.0502, 0.7224], ["O", 0.9822, 0.9925, 0.6452], ["Ga", 0.3226, 0.4713, 0.9435], ["O", 0.8593, 0.6343, 0.8104], ["O", 0.0677, 0.1611, 0.7554], ["O", 0.6483, 0.7068, 0.8398], ["O", 0.0038, 0.3671, 0.6962], ["O", 0.8629, 0.1498, 0.9598], ["Ga", 0.3771, 0.3216, 0.7071], ["O", 0.5435, 0.6492, 0.9025], ["O", 0.1071, 0.1182, 0.8551], ["O", 0.979, 0.9555, 0.9613], ["O", 0.3606, 0.1862, 0.9615], ["O", 0.5084, 0.8077, 0.6904], ["O", 0.3712, 0.1765, 0.6464], ["Ga", 0.0017, 0.2569, 0.731], ["O", 0.8975, 0.8207, 0.8644], ["O", 0.0094, 0.8868, 0.6991], ["O", 0.3626, 0.6746, 0.741], ["O", 0.4733, 0.1689, 0.9097], ["O", 0.3498, 0.6249, 0.6464], ["Ga", 0.8449, 0.3326, 0.6618], ["O", 0.3729, 0.6704, 0.8594], ["Ga", 0.0081, 0.8482, 0.6608], ["Ga", 0.6147, 0.9746, 0.6673], ["O", 0.5478, 0.5273, 0.6479], ["O", 0.1602, 0.3335, 0.9607], ["O", 0.5014, 0.5306, 0.9598], ["Ga", 0.2783, 0.2465, 0.8441], ["O", 0.1168, 0.4394, 0.7479], ["Ga", 0.4856, 0.3414, 0.9004], ["O", 0.3542, 0.3879, 0.9096], ["Ga", 0.4826, 0.1237, 0.8721], ["O", 0.8225, 0.4366, 0.7518], ["Ga", 0.23, 0.875, 0.7499], ["Ga", 0.6389, 0.0181, 0.8476], ["O", 0.9658, 0.1144, 0.9117], ["Ga", 0.0018, 0.7365, 0.8821], ["Zr", 0.704, 0.507, 0.6757], ["Ga", 0.8295, 0.7603, 0.7155], ["O", 0.8107, 0.1819, 0.7375], ["O", 0.9883, 0.4781, 0.9585], ["Ga", 0.014, 0.0121, 0.8854], ["O", 0.6704, 0.6694, 0.6928], ["Ga", 0.8436, 0.9816, 0.9416], ["O", 0.6399, 0.9987, 0.8099], ["Ga", 0.5289, 0.9503, 0.7789], ["O", 0.8275, 0.1701, 0.6452], ["Ga", 0.9554, 0.1224, 0.6665], ["Ga", 0.0939, 0.0683, 0.7848], ["Ga", 0.4983, 0.1569, 0.9483], ["Zr", 0.176, 0.4744, 0.668], ["Ga", 0.7763, 0.8526, 0.7696], ["O", 0.9705, 0.6433, 0.9183], ["O", 0.7981, 0.8231, 0.9159], ["O", 0.8632, 0.927, 0.7348], ["Zr", 0.6457, 0.242, 0.7293], ["O", 0.3701, 0.6055, 0.7972], ["O", 0.5652, 0.1092, 0.6921], ["O", 0.809, 0.6476, 0.9579], ["O", 0.6347, 0.8834, 0.7579], ["Zr", 0.1718, 0.6626, 0.9359], ["O", 0.3133, 0.6343, 0.9603], ["Ga", 0.6486, 0.6825, 0.939], ["O", 0.5578, 0.3646, 0.7043], ["O", 0.1806, 0.8777, 0.6484], ["Zr", 0.984, 0.5303, 0.7193], ["O", 0.3193, 0.4496, 0.6958], ["O", 0.5626, 0.3167, 0.7645], ["O", 0.3298, 0.8455, 0.7803], ["O", 0.678, 0.8402, 0.961], ["O", 0.5419, 0.4804, 0.801], ["O", 0.7756, 0.0182, 0.6879], ["O", 0.2804, 0.132, 0.7049], ["O", 0.4785, 0.9797, 0.6445], ["Zr", 0.3689, 0.0444, 0.6746], ["O", 0.7503, 0.6794, 0.756], ["Ga", 0.5445, 0.6836, 0.666], ["O", 0.1456, 0.9778, 0.7571], ["Ga", 0.7761, 0.3736, 0.8801], ["O", 0.4324, 0.253, 0.8621], ["O", 0.8627, 0.68, 0.6468], ["O", 0.119, 0.2926, 0.6456], ["O", 0.0982, 0.683, 0.7502], ["O", 0.1914, 0.4866, 0.9135], ["Ga", 0.2979, 0.4924, 0.7339], ["Ga", 0.9897, 0.813, 0.9407], ["Ga", 0.8155, 0.4752, 0.9371], ["O", 0.6492, 0.8444, 0.6436], ["O", 0.6798, 0.4429, 0.9037], ["O", 0.1287, 0.7618, 0.8515], ["O", 0.896, 0.5403, 0.8634], ["O", 0.7076, 0.367, 0.6442], ["O", 0.5071, 0.0088, 0.9608], ["O", 0.2645, 0.2008, 0.8034], ["Ga", 0.4706, 0.5777, 0.8242], ["O", 0.8653, 0.3511, 0.9119], ["O", 0.6723, 0.3307, 0.9598], ["Zr", 0.9991, 0.2997, 0.9304], ["O", 0.1329, 0.7967, 0.9614], ["Ga", 0.8327, 0.7735, 0.8274], ["Ga", 0.7381, 0.9973, 0.7263], ["Ga", 0.4132, 0.3275, 0.7796], ["O", 0.0712, 0.5345, 0.8078], ["O", 0.0753, 0.9059, 0.9054], ["O", 0.9086, 0.9187, 0.7993], ["O", 0.3559, 0.3722, 0.746]]}, "structure_after_r2scan": {"lattice_angstrom": [[9.567, 5.524, 0.0], [-9.567, 5.524, 0.0], [0.0, 0.0, 46.3]], "sites_fractional": [["Ga", 0.0015, 0.5031, 0.605], ["Ga", 0.172, 0.8426, 0.6081], ["Ga", 0.9991, 0.0036, 0.605], ["Ga", 0.1616, 0.3282, 0.6062], ["Ga", 0.3375, 0.666, 0.6068], ["Ga", 0.338, 0.1715, 0.6074], ["Ga", 0.504, 0.5031, 0.608], ["Ga", 0.6665, 0.8372, 0.6049], ["Ga", 0.4965, 0.9992, 0.6049], ["Ga", 0.6686, 0.3388, 0.6053], ["Ga", 0.8363, 0.6701, 0.6065], ["Ga", 0.833, 0.1714, 0.6041], ["N", 0.1713, 0.6731, 0.5941], ["N", 0.3335, 0.0042, 0.5919], ["N", 0.169, 0.1671, 0.5926], ["N", 0.333, 0.496, 0.5931], ["N", 0.4974, 0.8329, 0.5913], ["N", 0.5025, 0.3385, 0.5925], ["N", 0.6695, 0.6704, 0.5926], ["N", 0.8333, 0.0044, 0.5916], ["N", 0.6645, 0.1687, 0.5921], ["N", 0.837, 0.5055, 0.5915], ["N", 0.003, 0.8372, 0.5928], ["N", 0.0006, 0.3358, 0.5909], ["Ga", 0.168, 0.6684, 0.5509], ["Ga", 0.3328, 0.0005, 0.5501], ["Ga", 0.1677, 0.1671, 0.5503], ["Ga", 0.3336, 0.4991, 0.5507], ["Ga", 0.4992, 0.833, 0.5497], ["Ga", 0.5, 0.3342, 0.5504], ["Ga", 0.6669, 0.6666, 0.5504], ["Ga", 0.8332, 0.0004, 0.5496], ["Ga", 0.666, 0.1669, 0.5499], ["Ga", 0.8339, 0.5011, 0.5498], ["Ga", 0.0006, 0.8334, 0.5504], ["Ga", 0.0005, 0.3338, 0.5494], ["N", 0.0, 0.5, 0.5361], ["N", 0.1667, 0.8333, 0.5361], ["N", 0.0, 0.0, 0.5361], ["N", 0.1667, 0.3333, 0.5361], ["N", 0.3333, 0.6667, 0.5361], ["N", 0.3333, 0.1667, 0.5361], ["N", 0.5, 0.5, 0.5361], ["N", 0.6667, 0.8333, 0.5361], ["N", 0.5, 0.0, 0.5361], ["N", 0.6667, 0.3333, 0.5361], ["N", 0.8333, 0.6667, 0.5361], ["N", 0.8333, 0.1667, 0.5361], ["Ga", 0.0, 0.5, 0.4938], ["Ga", 0.1667, 0.8333, 0.4938], ["Ga", 0.0, 0.0, 0.4938], ["Ga", 0.1667, 0.3333, 0.4938], ["Ga", 0.3333, 0.6667, 0.4938], ["Ga", 0.3333, 0.1667, 0.4938], ["Ga", 0.5, 0.5, 0.4938], ["Ga", 0.6667, 0.8333, 0.4938], ["Ga", 0.5, 0.0, 0.4938], ["Ga", 0.6667, 0.3333, 0.4938], ["Ga", 0.8333, 0.6667, 0.4938], ["Ga", 0.8333, 0.1667, 0.4938], ["N", 0.1667, 0.6667, 0.48], ["N", 0.3333, 1.0, 0.48], ["N", 0.1667, 0.1667, 0.48], ["N", 0.3333, 0.5, 0.48], ["N", 0.5, 0.8333, 0.48], ["N", 0.5, 0.3333, 0.48], ["N", 0.6667, 0.6667, 0.48], ["N", 0.8333, 1.0, 0.48], ["N", 0.6667, 0.1667, 0.48], ["N", 0.8333, 0.5, 0.48], ["N", 0.0, 0.8333, 0.48], ["N", 1.0, 0.3333, 0.48], ["Ga", 0.1667, 0.6667, 0.4377], ["Ga", 0.3333, 1.0, 0.4377], ["Ga", 0.1667, 0.1667, 0.4377], ["Ga", 0.3333, 0.5, 0.4377], ["Ga", 0.5, 0.8333, 0.4377], ["Ga", 0.5, 0.3333, 0.4377], ["Ga", 0.6667, 0.6667, 0.4377], ["Ga", 0.8333, 1.0, 0.4377], ["Ga", 0.6667, 0.1667, 0.4377], ["Ga", 0.8333, 0.5, 0.4377], ["Ga", 0.0, 0.8333, 0.4377], ["Ga", 1.0, 0.3333, 0.4377], ["N", 0.0, 0.5, 0.4239], ["N", 0.1667, 0.8333, 0.4239], ["N", 0.0, 0.0, 0.4239], ["N", 0.1667, 0.3333, 0.4239], ["N", 0.3333, 0.6667, 0.4239], ["N", 0.3333, 0.1667, 0.4239], ["N", 0.5, 0.5, 0.4239], ["N", 0.6667, 0.8333, 0.4239], ["N", 0.5, 0.0, 0.4239], ["N", 0.6667, 0.3333, 0.4239], ["N", 0.8333, 0.6667, 0.4239], ["N", 0.8333, 0.1667, 0.4239], ["Ga", 0.0, 0.5, 0.3816], ["Ga", 0.1667, 0.8333, 0.3816], ["Ga", 0.0, 0.0, 0.3816], ["Ga", 0.1667, 0.3333, 0.3816], ["Ga", 0.3333, 0.6667, 0.3816], ["Ga", 0.3333, 0.1667, 0.3816], ["Ga", 0.5, 0.5, 0.3816], ["Ga", 0.6667, 0.8333, 0.3816], ["Ga", 0.5, 0.0, 0.3816], ["Ga", 0.6667, 0.3333, 0.3816], ["Ga", 0.8333, 0.6667, 0.3816], ["Ga", 0.8333, 0.1667, 0.3816], ["N", 0.1667, 0.6667, 0.3678], ["N", 0.3333, 1.0, 0.3678], ["N", 0.1667, 0.1667, 0.3678], ["N", 0.3333, 0.5, 0.3678], ["N", 0.5, 0.8333, 0.3678], ["N", 0.5, 0.3333, 0.3678], ["N", 0.6667, 0.6667, 0.3678], ["N", 0.8333, 1.0, 0.3678], ["N", 0.6667, 0.1667, 0.3678], ["N", 0.8333, 0.5, 0.3678], ["N", 0.0, 0.8333, 0.3678], ["N", 1.0, 0.3333, 0.3678], ["H", 0.3333, 1.0, 0.3458], ["H", 0.1667, 0.1667, 0.3458], ["H", 0.3333, 0.5, 0.3458], ["H", 0.5, 0.8333, 0.3458], ["H", 0.6667, 0.6667, 0.3458], ["H", 0.6667, 0.1667, 0.3458], ["H", 0.8333, 0.5, 0.3458], ["H", 0.0, 0.8333, 0.3458], ["H", 1.0, 0.3333, 0.3458], ["Ga", 0.9985, 0.4953, 0.9992], ["Ga", 0.1662, 0.8313, 0.001], ["Ga", 0.997, 0.9934, 0.0006], ["Ga", 0.1618, 0.3275, 0.0006], ["Ga", 0.3321, 0.6617, 0.9999], ["Ga", 0.3335, 0.1674, 0.9995], ["Ga", 0.5018, 0.5006, 0.9996], ["Ga", 0.6651, 0.8337, 0.0013], ["Ga", 0.4982, 0.9972, 0.9992], ["Ga", 0.6676, 0.3325, 0.0003], ["Ga", 0.8316, 0.6626, 0.9998], ["Ga", 0.8316, 0.1626, 0.9999], ["N", 0.1655, 0.6622, 0.0134], ["N", 0.3314, 0.9984, 0.014], ["N", 0.1634, 0.162, 0.0134], ["N", 0.3321, 0.4949, 0.0135], ["N", 0.4961, 0.8296, 0.0137], ["N", 0.5028, 0.3364, 0.014], ["N", 0.667, 0.6663, 0.0136], ["N", 0.833, 0.9984, 0.0144], ["N", 0.6672, 0.165, 0.0137], ["N", 0.8346, 0.4984, 0.0136], ["N", 0.9978, 0.8282, 0.0143], ["N", 0.9973, 0.3302, 0.0139], ["Ga", 0.1664, 0.6659, 0.0558], ["Ga", 0.3334, 0.0001, 0.0558], ["Ga", 0.1665, 0.166, 0.0558], ["Ga", 0.3335, 0.4994, 0.0559], ["Ga", 0.4991, 0.8332, 0.0559], ["Ga", 0.5006, 0.3341, 0.0559], ["Ga", 0.6668, 0.6664, 0.056], ["Ga", 0.8336, 0.0003, 0.0563], ["Ga", 0.6668, 0.1664, 0.0558], ["Ga", 0.8336, 0.4998, 0.0559], ["Ga", 0.9996, 0.8325, 0.0562], ["Ga", 0.9994, 0.333, 0.056], ["N", 0.0, 0.5, 0.0699], ["N", 0.1667, 0.8333, 0.0699], ["N", 0.0, 0.0, 0.0699], ["N", 0.1667, 0.3333, 0.0699], ["N", 0.3333, 0.6667, 0.0699], ["N", 0.3333, 0.1667, 0.0699], ["N", 0.5, 0.5, 0.0699], ["N", 0.6667, 0.8333, 0.0699], ["N", 0.5, 0.0, 0.0699], ["N", 0.6667, 0.3333, 0.0699], ["N", 0.8333, 0.6667, 0.0699], ["N", 0.8333, 0.1667, 0.0699], ["Ga", 0.0, 0.5, 0.1122], ["Ga", 0.1667, 0.8333, 0.1122], ["Ga", 0.0, 0.0, 0.1122], ["Ga", 0.1667, 0.3333, 0.1122], ["Ga", 0.3333, 0.6667, 0.1122], ["Ga", 0.3333, 0.1667, 0.1122], ["Ga", 0.5, 0.5, 0.1122], ["Ga", 0.6667, 0.8333, 0.1122], ["Ga", 0.5, 0.0, 0.1122], ["Ga", 0.6667, 0.3333, 0.1122], ["Ga", 0.8333, 0.6667, 0.1122], ["Ga", 0.8333, 0.1667, 0.1122], ["N", 0.1667, 0.6667, 0.126], ["N", 0.3333, 1.0, 0.126], ["N", 0.1667, 0.1667, 0.126], ["N", 0.3333, 0.5, 0.126], ["N", 0.5, 0.8333, 0.126], ["N", 0.5, 0.3333, 0.126], ["N", 0.6667, 0.6667, 0.126], ["N", 0.8333, 1.0, 0.126], ["N", 0.6667, 0.1667, 0.126], ["N", 0.8333, 0.5, 0.126], ["N", 0.0, 0.8333, 0.126], ["N", 1.0, 0.3333, 0.126], ["Ga", 0.1667, 0.6667, 0.1683], ["Ga", 0.3333, 1.0, 0.1683], ["Ga", 0.1667, 0.1667, 0.1683], ["Ga", 0.3333, 0.5, 0.1683], ["Ga", 0.5, 0.8333, 0.1683], ["Ga", 0.5, 0.3333, 0.1683], ["Ga", 0.6667, 0.6667, 0.1683], ["Ga", 0.8333, 1.0, 0.1683], ["Ga", 0.6667, 0.1667, 0.1683], ["Ga", 0.8333, 0.5, 0.1683], ["Ga", 0.0, 0.8333, 0.1683], ["Ga", 1.0, 0.3333, 0.1683], ["N", 0.0, 0.5, 0.1821], ["N", 0.1667, 0.8333, 0.1821], ["N", 0.0, 0.0, 0.1821], ["N", 0.1667, 0.3333, 0.1821], ["N", 0.3333, 0.6667, 0.1821], ["N", 0.3333, 0.1667, 0.1821], ["N", 0.5, 0.5, 0.1821], ["N", 0.6667, 0.8333, 0.1821], ["N", 0.5, 0.0, 0.1821], ["N", 0.6667, 0.3333, 0.1821], ["N", 0.8333, 0.6667, 0.1821], ["N", 0.8333, 0.1667, 0.1821], ["Ga", 0.0, 0.5, 0.2244], ["Ga", 0.1667, 0.8333, 0.2244], ["Ga", 0.0, 0.0, 0.2244], ["Ga", 0.1667, 0.3333, 0.2244], ["Ga", 0.3333, 0.6667, 0.2244], ["Ga", 0.3333, 0.1667, 0.2244], ["Ga", 0.5, 0.5, 0.2244], ["Ga", 0.6667, 0.8333, 0.2244], ["Ga", 0.5, 0.0, 0.2244], ["Ga", 0.6667, 0.3333, 0.2244], ["Ga", 0.8333, 0.6667, 0.2244], ["Ga", 0.8333, 0.1667, 0.2244], ["N", 0.1667, 0.6667, 0.2382], ["N", 0.3333, 1.0, 0.2382], ["N", 0.1667, 0.1667, 0.2382], ["N", 0.3333, 0.5, 0.2382], ["N", 0.5, 0.8333, 0.2382], ["N", 0.5, 0.3333, 0.2382], ["N", 0.6667, 0.6667, 0.2382], ["N", 0.8333, 1.0, 0.2382], ["N", 0.6667, 0.1667, 0.2382], ["N", 0.8333, 0.5, 0.2382], ["N", 0.0, 0.8333, 0.2382], ["N", 1.0, 0.3333, 0.2382], ["H", 0.3333, 1.0, 0.2602], ["H", 0.1667, 0.1667, 0.2602], ["H", 0.3333, 0.5, 0.2602], ["H", 0.5, 0.8333, 0.2602], ["H", 0.6667, 0.6667, 0.2602], ["H", 0.6667, 0.1667, 0.2602], ["H", 0.8333, 0.5, 0.2602], ["H", 0.0, 0.8333, 0.2602], ["H", 1.0, 0.3333, 0.2602], ["O", 0.4316, 0.9686, 0.8551], ["O", 0.7846, 0.3877, 0.6952], ["Ga", 0.332, 0.5353, 0.8837], ["O", 0.5264, 0.0765, 0.7508], ["Ga", 0.9828, 0.614, 0.8299], ["O", 0.6611, 0.2155, 0.8604], ["O", 0.1642, 0.6294, 0.6945], ["Ga", 0.335, 0.7666, 0.708], ["O", 0.2663, 0.7856, 0.9036], ["O", 0.8645, 0.6283, 0.7053], ["Zr", 0.2075, 0.6286, 0.7787], ["O", 0.2945, 0.9071, 0.7127], ["O", 0.7094, 0.9737, 0.8719], ["Ga", 0.6638, 0.7964, 0.8788], ["Zr", 0.7173, 0.518, 0.7768], ["Ga", 0.2913, 0.7902, 0.8647], ["O", 0.0046, 0.4817, 0.6446], ["O", 0.3356, 0.4389, 0.8497], ["O", 0.0431, 0.1735, 0.7013], ["Ga", 0.0884, 0.0564, 0.7222], ["O", 0.9768, 0.9951, 0.6452], ["Ga", 0.3151, 0.4703, 0.9433], ["O", 0.85, 0.6461, 0.8104], ["O", 0.0579, 0.1671, 0.7554], ["O", 0.6343, 0.7146, 0.8401], ["O", 0.9939, 0.371, 0.6959], ["O", 0.8577, 0.1517, 0.9599], ["Ga", 0.37, 0.3283, 0.7078], ["O", 0.5123, 0.6658, 0.9018], ["O", 0.0997, 0.1197, 0.8559], ["O", 0.9685, 0.952, 0.9612], ["O", 0.3605, 0.194, 0.9614], ["O", 0.4969, 0.8095, 0.6899], ["O", 0.365, 0.1809, 0.6463], ["Ga", 0.9934, 0.263, 0.7309], ["O", 0.8902, 0.829, 0.8642], ["O", 0.0015, 0.8925, 0.6991], ["O", 0.3517, 0.6823, 0.741], ["O", 0.4683, 0.1742, 0.9098], ["O", 0.3424, 0.626, 0.6461], ["Ga", 0.8406, 0.3364, 0.6623], ["O", 0.3537, 0.6713, 0.8569], ["Ga", 0.0033, 0.8513, 0.661], ["Ga", 0.6069, 0.9753, 0.6673], ["O", 0.5419, 0.5297, 0.6477], ["O", 0.154, 0.3341, 0.9603], ["O", 0.4986, 0.5369, 0.9589], ["Ga", 0.2681, 0.2509, 0.8443], ["O", 0.1078, 0.4462, 0.7475], ["Ga", 0.478, 0.3464, 0.9012], ["O", 0.3485, 0.396, 0.9092], ["Ga", 0.472, 0.1307, 0.8718], ["O", 0.812, 0.4437, 0.7517], ["Ga", 0.2219, 0.8822, 0.7496], ["Ga", 0.6289, 0.0323, 0.8464], ["O", 0.9564, 0.1148, 0.9117], ["Ga", 0.9852, 0.7363, 0.8823], ["Zr", 0.6971, 0.5111, 0.6754], ["Ga", 0.8205, 0.766, 0.7153], ["O", 0.8018, 0.1893, 0.7369], ["O", 0.9865, 0.4782, 0.9583], ["Ga", 0.0029, 0.0121, 0.8856], ["O", 0.6623, 0.6734, 0.6924], ["Ga", 0.8371, 0.9831, 0.9414], ["O", 0.6306, 0.0082, 0.809], ["Ga", 0.5182, 0.9568, 0.7782], ["O", 0.8253, 0.1752, 0.645], ["Ga", 0.949, 0.125, 0.6663], ["Ga", 0.0839, 0.0742, 0.7847], ["Ga", 0.4974, 0.1622, 0.9483], ["Zr", 0.1693, 0.478, 0.6681], ["Ga", 0.765, 0.8569, 0.7693], ["O", 0.9732, 0.6423, 0.9173], ["O", 0.7698, 0.8222, 0.9146], ["O", 0.8534, 0.9321, 0.7346], ["Zr", 0.6368, 0.2495, 0.7295], ["O", 0.3548, 0.6031, 0.7959], ["O", 0.5584, 0.1162, 0.6921], ["O", 0.8268, 0.6483, 0.9591], ["O", 0.6254, 0.8912, 0.7576], ["Zr", 0.1709, 0.6667, 0.9348], ["O", 0.3106, 0.6347, 0.9597], ["Ga", 0.6128, 0.6971, 0.9369], ["O", 0.5497, 0.3695, 0.7042], ["O", 0.1761, 0.8826, 0.6483], ["Zr", 0.9744, 0.5352, 0.7193], ["O", 0.3129, 0.4577, 0.6966], ["O", 0.5537, 0.3246, 0.7648], ["O", 0.3195, 0.8514, 0.7803], ["O", 0.6695, 0.8487, 0.9615], ["O", 0.5319, 0.4875, 0.8018], ["O", 0.7673, 0.0218, 0.6878], ["O", 0.2732, 0.1389, 0.7048], ["O", 0.4744, 0.985, 0.6445], ["Zr", 0.3637, 0.0508, 0.6746], ["O", 0.7373, 0.6837, 0.756], ["Ga", 0.535, 0.6851, 0.666], ["O", 0.1369, 0.9845, 0.7571], ["Ga", 0.7655, 0.3797, 0.8807], ["O", 0.4222, 0.2608, 0.8627], ["O", 0.8587, 0.6827, 0.6468], ["O", 0.1161, 0.2973, 0.6458], ["O", 0.0893, 0.6903, 0.7497], ["O", 0.1786, 0.4878, 0.9122], ["Ga", 0.2923, 0.5005, 0.7349], ["Ga", 0.9901, 0.8114, 0.9424], ["Ga", 0.8145, 0.4822, 0.9381], ["O", 0.6417, 0.8458, 0.6436], ["O", 0.6724, 0.4494, 0.9046], ["O", 0.1171, 0.7658, 0.8524], ["O", 0.8789, 0.5457, 0.8628], ["O", 0.7032, 0.3707, 0.6442], ["O", 0.5014, 0.0108, 0.9604], ["O", 0.2535, 0.206, 0.8037], ["Ga", 0.4549, 0.583, 0.8242], ["O", 0.8556, 0.3519, 0.9115], ["O", 0.6708, 0.3327, 0.9599], ["Zr", 0.9886, 0.3018, 0.9305], ["O", 0.1389, 0.8025, 0.9612], ["Ga", 0.8201, 0.7824, 0.8277], ["Ga", 0.7304, 0.0047, 0.7263], ["Ga", 0.4045, 0.3347, 0.7803], ["O", 0.0566, 0.5423, 0.8073], ["O", 0.0571, 0.9019, 0.9064], ["O", 0.8966, 0.926, 0.7992], ["O", 0.3474, 0.3778, 0.7465]]}, "definitions": "The barrier for holes is the channel's valence edge less the insulator's, and that for electrons is the insulator's conduction edge less the channel's. By our own rule, the glass's valence edge passes over one filled level for every 20 anions, which in oxides usually puts it 0.2 to 0.7 eV under the highest, and with nitrogen can put it further. Its conduction edge passes over up to as many empty levels that are spread over fewer than ten atoms.", "run_times": ["r²SCAN and HSE06 on the channel's crystal (4 atoms): 11 s on 16 vCPUs (Intel Xeon).", "melt, quench and vibrations of the glass with PET-MAD, 6 runs (117 atoms): 2,547 to 2,969 s each on 4 vCPUs (AMD EPYC).", "r²SCAN relaxation of the glass in the DFT code, 6 runs (117 atoms): 190 to 483 s each on 16 vCPUs (AMD EPYC, Intel Xeon).", "levels of the glass in the DFT code, once with HSE06 and twice with dielectric-dependent PBE0, 6 runs (117 atoms): 322 to 690 s each on 16 vCPUs (AMD EPYC, Intel Xeon).", "melt and quench of the insulator on the channel with PET-MAD, 10 runs (294 atoms): 1,564 to 2,361 s each on 16 vCPUs (AMD EPYC).", "r²SCAN relaxation of the stack in the DFT code, 10 runs (384 atoms): 300 to 1,093 s each on 16 vCPUs (AMD EPYC, Intel Xeon)."]}